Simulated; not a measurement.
{"formula": "Ba2Sr2CaTi5O15", "space_group": "Pm", "property": "refractive index and optical absorption", "method": {"name": "r²SCAN by independent particles, moved to HSE06's gap, without excitons, local fields, phonons or spin–orbit coupling", "program": "dft", "known_error": "In our tests on 54 crystals with direct gaps over 1.2 eV, it missed the refractive index measured below the gap by 3% on average, while Abbe numbers were about a quarter too high, and absorption near the edge was often only half the measured."}, "notes": ["The onsets share the error of HSE06's gap. In our tests on 25 oxides of early transition metals to which it gave 2 to 4 eV, HSE06 missed the measured gap, mostly an edge of absorption, by 0.4 eV on average, and was usually too wide.", "Coordinates of k are in the reciprocal axes of the conventional cell.", "The remaining notes are on the crystal's structure and ground state.", "The gap in r²SCAN is typically 20 to 30% too narrow, by our tests."], "values": {"refractive_index_at_long_wavelengths": 2.2, "electronic_permittivity": 4.85, "refractive_index_at_589_nm": 2.28, "refractive_index_at_589_nm_by_polarisation": {"at 30° from c": 2.25, "at 31° from a": 2.3, "along b": 2.3}, "birefringence_at_long_wavelengths": 0.033, "birefringence_at_589_nm": 0.047, "abbe_number": 21, "onset_of_direct_absorption_at_1_per_μm_eV": 3.98, "onset_above_band_gap_eV": 0.55, "onset_of_direct_absorption_at_10_per_μm_eV": 4.37, "direct_absorption_at_589_nm_per_μm": 0, "efficiency_of_an_ideal_solar_cell_0.5_μm_thick_by_direct_absorption_percent": 0.0}, "structure": {"cell": {"a": 8.803, "b": 3.916, "c": 8.921, "beta": 88.94}, "sites": [["Ba", "1a", 0, 0, 0], ["Ba", "1a", 0.2025, 0, 0.3991], ["Sr", "1a", 0.3994, 0, 0.7926], ["Sr", "1a", 0.599, 0, 0.19], ["Ca", "1a", 0.7883, 0, 0.5757], ["Ti", "1b", 0.0929, 0.5, 0.6942], ["Ti", "1b", 0.3037, 0.5, 0.089], ["Ti", "1b", 0.5015, 0.5, 0.4948], ["Ti", "1b", 0.6967, 0.5, 0.8871], ["Ti", "1b", 0.8947, 0.5, 0.2972], ["O", "1a", 0.1094, 0, 0.7061], ["O", "1a", 0.3115, 0, 0.1036], ["O", "1a", 0.517, 0, 0.5089], ["O", "1a", 0.7003, 0, 0.9046], ["O", "1a", 0.8968, 0, 0.3156], ["O", "1b", 0.1037, 0.5, 0.2057], ["O", "1b", 0.212, 0.5, 0.9056], ["O", "1b", 0.3102, 0.5, 0.6056], ["O", "1b", 0.419, 0.5, 0.3048], ["O", "1b", 0.5052, 0.5, 1.0025], ["O", "1b", 0.6074, 0.5, 0.7058], ["O", "1b", 0.7124, 0.5, 0.4205], ["O", "1b", 0.7968, 0.5, 0.1163], ["O", "1b", 0.9047, 0.5, 0.8061], ["O", "1b", 1.0014, 0.5, 0.5123]], "relaxed_in": "r²SCAN", "starting_structure": "a calculated one from the Materials Project"}, "ground_state": {"method": "r²SCAN", "program": "dft", "energy_above_hull_meV_per_atom": 17, "magnetic_order": "none"}, "notes_on_the_results": {"notes": ["Every transition is moved up by 1.11 eV, which makes the least direct gap 3.80 eV, as in HSE06. The band gap in HSE06 is 3.43 eV, and without phonons nothing is absorbed between the two.", "The transition across r²SCAN's least direct gap, at a point near k = (0.33, 0, 0.5), is forbidden or nearly so: its Kane energy 2|p|²/m is under 0.01 eV. The first transition at that point whose mean Kane energy is 1 eV or more lies 0.39 eV higher.", "Some polarisation reaches 1 per μm at 3.96 eV, and at 4.38 eV all of them do, a spread of 0.42 eV. The first polarisation lies along b and the last at 27° from c, 90° apart.", "Up to 11 eV, the mean ε₂, smoothed, has peaks of 9.7 at 5.9 eV and 4.7 at 9.3 eV."]}, "run_times": {"this_property": ["HSE06 single point with band energies (25 atoms, 36 k-points, bands at 7 k-points): 83 s on 16 vCPUs (AMD EPYC).", "r²SCAN single point with independent-particle optics, 2 runs (25 atoms, 72 k-points): 38 s (1 k-point for the optics, 88 empty bands) and 7.1 min (119 empty bands) on 16 vCPUs (AMD EPYC).", "Together these used 2.4 vCPU-hours."]}}